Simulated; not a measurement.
{"formula": "Ti4Rh5Ga", "space_group": "P4/mmm", "property": "plasma frequency and Fermi velocity", "method": {"name": "r²SCAN", "program": "The DFT code and BoltzTraP2 26.3.1", "known_error": "In our tests on 28 metals, its plasma frequencies missed the measured ones by 13% in the median and were mostly too high, most of all in the magnets Fe and FeSn, at 1.7 and 2.6 times the measured."}, "notes": ["BoltzTraP2 interpolated the bands from 891 irreducible k-points. The sums over the Fermi surface are at 300 K, without spin–orbit coupling. The plasma frequency is Drude's, unscreened. All electrons are taken to have one mean free path λ, which isn't calculated. Correlations that make electrons heavier are left out."], "structure": {"cell": {"a": 3.145, "c": 14.698}, "sites": [["Ti", "2g", 0, 0, 0.1001], ["Ti", "2g", 0, 0, 0.3043], ["Rh", "1c", 0.5, 0.5, 0], ["Rh", "2h", 0.5, 0.5, 0.2026], ["Rh", "2h", 0.5, 0.5, 0.4019], ["Ga", "1b", 0, 0, 0.5]], "relaxed_in": "r²SCAN", "starting_structure": "a calculated one from the Alexandria database"}, "values": {"plasma_frequency_eV": 4.42, "rms_fermi_velocity_1e5_m_per_s": 3.37, "resistivity_times_mean_free_path_1e-16_ohm_m2": 9.02, "lowest_plasma_frequency_eV": 1.21, "highest_plasma_frequency_eV": 5.35, "resistivity_times_mean_free_path_along_best_axis_1e-16_ohm_m2": 6.19, "resistivity_times_mean_free_path_along_worst_axis_1e-16_ohm_m2": 106}, "ground_state": {"method": "r²SCAN", "program": "dft", "energy_above_hull_meV_per_atom": 73, "magnetic_order": "none"}, "notes_on_the_results": {"notes": ["The plasma frequency is 5.35 eV in the ab plane and 1.21 along c, with a root mean square of 4.42. On their own k-mesh, these sums have 0.96 states per eV and atom at the Fermi level.", "The resistivity times λ is 6.19 × 10⁻¹⁶ Ω m² in the ab plane and 106 along c, with a harmonic mean of 9.02."]}, "run_times": {"this_property": ["r²SCAN single point with band energies (10 atoms, 324 k-points, bands at 63 k-points): 14 s on 4 vCPUs (AMD EPYC).", "r²SCAN single point with band energies, 6 runs (10 atoms, 324 k-points): from 9 s (bands at 144 k-points) to 22 s (bands at 891 k-points) on 16 vCPUs (AMD EPYC), summing to 95 s.", "BoltzTraP2, band interpolation and Boltzmann transport, 4 runs (10 atoms, 8 bands): from 4 s (63 irreducible k-points) to 10 s (891 irreducible k-points) on 4 vCPUs (AMD EPYC), summing to 25 s.", "Together these used 28 vCPU-minutes."]}}